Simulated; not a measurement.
{"formula": "Mg2C3", "space_group": "C2/m", "property": "refractive index and optical absorption", "method": {"name": "r²SCAN by independent particles, moved to HSE06's gap, without excitons, local fields, phonons or spin–orbit coupling", "program": "dft", "known_error": "In our tests on 54 crystals with direct gaps over 1.2 eV, it missed the refractive index measured below the gap by 3% on average, while Abbe numbers were about a quarter too high, and absorption near the edge was often only half the measured."}, "notes": ["Local fields, which are strong in a molecule or a molecular ion, would lower the index most along its bonds, and can halve the birefringence.", "The onsets share the error of HSE06's gap. In our tests on 150 semiconductors to which it gave 1 to 4 eV, HSE06 missed the measured gap by 0.3 eV on average, and was up to about 1 eV too narrow in ionic ones.", "Coordinates of k are in the reciprocal axes of the conventional cell.", "The remaining notes are on the crystal's structure and ground state.", "The gap in r²SCAN is typically 20 to 30% too narrow, by our tests."], "caution": "Some of these results are doubtful; see the notes after them.", "values": {"refractive_index_at_long_wavelengths": 2.62, "electronic_permittivity": 6.88, "refractive_index_at_589_nm": 2.84, "refractive_index_at_589_nm_by_polarisation": {"along b": 2.26, "at 25° from a": 2.4, "at 39° from c": 3.66}, "birefringence_at_long_wavelengths": 1.116, "birefringence_at_589_nm": 1.396, "abbe_number": null, "onset_of_direct_absorption_at_1_per_μm_eV": 3.11, "onset_above_band_gap_eV": 0.81, "onset_of_direct_absorption_at_10_per_μm_eV": 3.55, "direct_absorption_at_589_nm_per_μm": 0, "efficiency_of_an_ideal_solar_cell_0.5_μm_thick_by_direct_absorption_percent": 2.3}, "structure": {"cell": {"a": 4.773, "b": 4.678, "c": 5.011, "beta": 104.31}, "sites": [["Mg", "4i", 0.3082, 0, 0.6984], ["C", "2a", 0, 0, 0], ["C", "4i", 0.1957, 0, 0.2386]], "relaxed_in": "r²SCAN", "starting_structure": "a calculated one from the Materials Cloud three-dimensional crystals database, as copied in the data set Massive Atomic Diversity"}, "ground_state": {"method": "r²SCAN", "program": "dft", "energy_above_hull_meV_per_atom": 112, "magnetic_order": "none"}, "notes_on_the_results": {"notes": ["Every transition is moved up by 0.46 eV, which makes the least direct gap 3.10 eV, as in HSE06. The band gap in HSE06 is 2.30 eV, and without phonons nothing is absorbed between the two.", "The transition across r²SCAN's least direct gap, at the zone-boundary point k = (0.5, 0.5, −0.5), is weak: its Kane energy 2|p|²/m is 0.96 eV, as a mean over polarisations. The first transition at that point whose mean Kane energy is 1 eV or more lies 1.24 eV higher.", "Some polarisation reaches 1 per μm at 3.10 eV, and at 3.52 eV all of them do, a spread of 0.42 eV.", "Up to 10 eV, the mean ε₂, smoothed, has peaks of 18 at 4.4 eV and 5.0 at 9.3 eV.", "The mean index rises by 0.2013 from 656 to 486 nm, for an Abbe number of 9.2, which doesn't count, since the crystal absorbs at or near those wavelengths.", "Sunlight (AM1.5G) offers 8.9 mA/cm² above the band gap of 2.30 eV, of which a film 500 nm thick on a mirror, with no reflection at its front, absorbs 1.3. With only the radiative loss of a perfect absorber with that gap, a film's efficiency would be 2.3%. That counts only direct absorption. With so indirect a gap a real film also absorbs with a phonon's help, as silicon does, and could be far more efficient.", "The remaining notes are on the crystal's structure and ground state.", "Another structure of this formula, one from the Materials Project in space group Pnnm, lies 53 meV per atom below the crystal."]}, "run_times": {"this_property": ["HSE06 single point with band energies (5 atoms, 192 k-points, bands at 5 k-points): 18 s on 16 vCPUs (AMD EPYC).", "r²SCAN single point with independent-particle optics, 2 runs (5 atoms, 288 k-points): 6 s (1 k-point for the optics, 9 empty bands) and 3.1 min (14 empty bands) on 4 vCPUs (Intel Xeon).", "Together these used 18 vCPU-minutes."]}}